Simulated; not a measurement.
{"step": "H in the O vacancy + H on a nearby anion → the vacancy + H₂, in a cell of charge +2", "site": "a vacancy of O", "place": "1.1 Å into the amorphous Al₂O₃ from interface 1, SnO(001) under amorphous Al₂O₃", "stack": "amorphous Al₂O₃ on SnO(001)", "series": ["the reactions of one O vacancy (at O179, a vacancy of O) in a stack of amorphous Al₂O₃ on SnO(001), by the reagent"], "model": "The clean cell has 221 atoms and is 10.7 × 10.7 Å in the plane. It repeats 15 Å of SnO and 13 Å of amorphous Al₂O₃, with no vacuum. The periodic stack has 15 Å of SnO(001), at its own lattice, and 13 Å of amorphous Al₂O₃, with two abrupt interfaces and no hydrogen. The glass was melted and quenched between the crystal's faces, with springs to keep the crystal whole, on the learned potential NEP89, and then annealed on the learned potential PET-MAD, while a restraint kept the layers from polarising along the normal. This one was chosen from 8 that r²SCAN+rVV10 relaxed, by their energies, gaps, built-in fields and odd coordinations. r²SCAN+rVV10 aged it by keeping whichever of 350 local disturbances lowered it, and relaxed its atoms and its period. Every Sn keeps its four O neighbours, and the outer ones' lone pairs face the glass. Three of those bond to Al, at 2.65 to 2.96 Å, and no other bond crosses. The disorder of so small a cell leaves a built-in field of about 0.2 V/nm in the SnO, in r²SCAN+rVV10. It is one model of many possible local structures.", "method": "Plane-wave PAW DFT in our DFT code, with waves that fade out about a cutoff of 510 eV and end at 561, the one k-point (¼, ¼, ¼) and 0.01 eV of Gaussian smearing. A model of springs sketched routes for this step, with its possible partners and the sides from which they meet. A learned potential followed those, and proposed 4 routes. The meta-GGA r²SCAN took a single point at each one's top, and relaxed the ends of each, with all atoms free in a fixed lattice. It ran a climbing-image nudged elastic band of five inner images on 2 of them, and the one with about the lowest top is given, with a preference for the named bonds and for low ends. The values in the screened hybrid HSE06 and the double range-separated hybrid HISS are single points on r²SCAN's structures. In this stack r²SCAN has rVV10 and HSE06 has D3(BJ), and the others have no dispersion. A charge's periodic images are removed by this study's own solution of Komsa and Pasquarello's model for layered dielectrics. A band edge is the bulk's in the same functional, lined up by the potential in its layer. Every functional's start, top and end were solved with a search for lower electronic states. This is one step at one site of one model, and another mechanism can be lower. The energies have no vibrations, tunnelling or temperature.", "known_errors": "Against 10 measured activation energies of H₂'s reaction with dangling bonds and of the H's loss, with zero-point terms, HSE06 was 0.35 eV off on average (16% of their size). That missed our marks, but beat predicting no change between like cases. The others' mean misses were: HISS 0.36 eV (17%), r²SCAN 0.39 eV (18%). At the Si and Ge of a channel, its barriers counted from H₂ in the gas were on average 0.33 eV too low (21%), and its energies to free an H atom 0.48 eV too high (18%). Some of the measured barriers count from H₂ dissolved in the oxide, which could move that first error by 0.1 eV (6%) either way. Those are all in Si, SiGe, SiC or SiO₂, and no other material's, passivant's or step's energy was checked. In 162 cases drawn at random, a wider search from another seed found a top over 0.1 eV lower in r²SCAN for 11, by up to 1.05 eV (65% of its barrier). In 124 cases, VASP's r²SCAN barrier on the same structures differed by 0.01 eV on average (0.9%).", "notes": ["The hybrids' values are single points on r²SCAN's path.", "In r²SCAN another route's end, with the products placed otherwise, lies 1.02 eV under this one's, so the barrier from there is that much higher.", "In HSE06, HISS and r²SCAN the top has a hole in the stack's own bands, or on atoms further from the site. Its energy then may depend on this thin cell, so no barrier or reaction energy uses it.", "In HSE06, HISS and r²SCAN the end has two holes in the stack's own bands, or on atoms further from the site. Its energy then may depend on this thin cell, so no barrier or reaction energy uses it."], "conventions": "The reaction energy is the end's less the start's. Each is this route's own local minimum, with the reactants or the products side by side, and their lowest form can lie well under it. Atoms keep their numbers in the clean stack, but for added ones and the site's own H, which follow those, and z runs across the layers. Each near atom is given in one periodic image, so a bond may cross the cell's edge. An IAO charge is an atom's charge in our DFT code's intrinsic atomic orbitals. This thin cell's gap is wider than the bulk's, so it can hold a carrier on atoms that it would leave in a thick layer.", "bonds_in_r²SCAN": {"broken": ["Al131–O160", "Al131–H222", "Al136–O215", "Al136–H222", "O209–H223"], "formed": ["Al136–O160", "H222–H223"]}, "paths": {"r²SCAN": {"distance_along_it_angstrom": [0.0, 2.14, 4.33, 5.91, 7.33, 8.87, 10.2], "uncorrected_energy_eV": [0.0, 0.69, 2.9, 2.62, 2.19, 2.07, 1.97], "lengths_angstrom": {"Al131–O160": [2.09, 2.02, 2.12, 3.08, 3.23, 3.15, 3.06], "Al131–H222": [1.74, 1.76, 3.1, 3.39, 3.49, 3.86, 3.31], "Al136–O160": [2.82, 2.91, 3.02, 3.02, 2.94, 2.86, 1.91], "Al136–O215": [1.79, 1.78, 1.85, 1.88, 1.95, 1.95, 2.93], "Al136–H222": [1.65, 1.61, 2.17, 3.07, 3.12, 3.27, 3.44], "O209–H223": [0.97, 0.97, 0.98, 1.01, 2.41, 3.12, 2.84], "H222–H223": [3.17, 2.02, 1.78, 1.56, 0.75, 0.76, 0.76]}}}, "hydrogen's_vibrations_in_r²SCAN": {"moving_atoms_with_all_others_held": ["H222", "H223"], "harmonic_modes_per_cm": {"start": [418, 720, 1032, 1210, 1735, 3534], "top": [441, 478, 872, 1109, 1409, 3327], "end": [164, 423, 529, 567, 756, 4166]}, "note": "The top's unstable mode needs atoms that are held here, so it isn't among these, and the top's zero-point term keeps a mode too many.", "zero_point_energy_to_add_eV": {"barrier": {"H": -0.063, "D": -0.044}, "reverse_barrier": {"H": 0.064, "D": 0.045}, "reaction_energy": {"H": -0.127, "D": -0.09}}}, "electrons_in_HSE06": {"gap of SnO, eV": 0.24, "start": {"iao_charges": {"H222": -0.23, "H223": 0.4, "Al136": 1.27, "Al131": 1.31, "O209": -0.79}, "localised orbitals over the valence edge of SnO": [{"eV": 1.74, "spin": "both", "filling": 0.0, "largest_shares": {"H222": 0.1, "Al131": 0.07, "H223": 0.06, "Al136": 0.05}}]}, "top": {"iao_charges": {"H222": -0.26, "H223": 0.38, "Al136": 0.93, "Al131": 1.08, "O209": -0.78}, "hirshfeld_spins": {"Al131": -0.21, "Al136": -0.2, "H222": -0.04, "O160": -0.04}}, "end": {"iao_charges": {"H222": 0.0, "H223": 0.03, "Al136": 0.89, "Al131": 0.96, "O209": -0.95}}}, "ends_in_r²SCAN": {"start": [{"atom": "H222", "bonds_angstrom": {"Al136": 1.653, "Al131": 1.741}, "bond_angles_degrees": [117.5]}, {"atom": "H223", "bonds_angstrom": {"O209": 0.972}}, {"atom": "Al136", "bonds_angstrom": {"H222": 1.653, "O199": 1.724, "O178": 1.768, "O215": 1.79}, "bond_angles_degrees": [90.8, 102.3, 103.8, 117.4, 118.5, 119.4]}, {"atom": "Al131", "bonds_angstrom": {"H222": 1.741, "O189": 1.744, "O216": 1.817, "O209": 1.897, "O160": 2.089}}, {"atom": "O209", "bonds_angstrom": {"H223": 0.972, "Al131": 1.897, "Al130": 1.913}, "bond_angles_degrees": [107.4, 119.3, 133.1]}], "end": [{"atom": "H222", "bonds_angstrom": {"H223": 0.755}}, {"atom": "H223", "bonds_angstrom": {"H222": 0.755}}, {"atom": "Al136", "bonds_angstrom": {"O199": 1.796, "O178": 1.852, "O160": 1.914, "Al131": 2.626}, "bond_angles_degrees": [81.2, 83.1, 92.1, 107.5, 121.3, 151.4]}, {"atom": "Al131", "bonds_angstrom": {"O209": 1.7, "O189": 1.823, "O216": 1.929, "Al136": 2.626}, "bond_angles_degrees": [74.7, 99.5, 101.7, 103.8, 118.0, 137.9]}, {"atom": "O209", "bonds_angstrom": {"Al131": 1.7, "Al130": 1.733}, "bond_angles_degrees": [142.7]}]}, "near_atoms_in_r²SCAN_angstrom": {"start": {"H223": [1.84, 0.89, -0.06], "O209": [1.23, 0.46, 0.56], "H222": [0.6, -2.03, -0.11], "Al130": [-0.11, 1.75, 1.03], "Al131": [1.58, -1.31, 1.14], "O196": [-1.72, 1.23, 0.69], "O189": [0.36, -1.09, 2.37], "Al136": [-0.6, -3.07, 0.36], "Sn48": [-0.56, -0.92, -3.05], "O203": [0.06, 1.8, 2.87], "Al114": [-3.24, -1.52, 1.06], "O174": [0.21, 3.26, 0.29], "Al99": [0.56, 0.21, 3.55], "O215": [-2.29, -2.58, 0.04], "O216": [3.38, -1.32, 1.41], "O186": [-2.42, -1.38, 2.64], "Al104": [-3.31, 1.39, 1.27], "Al142": [-0.87, -2.16, 3.36], "Sn44": [2.19, 1.79, -3.0], "O178": [-0.67, -3.6, 2.04], "O160": [1.81, -3.28, 1.82], "O169": [-4.2, -0.04, 0.72], "O199": [-0.82, -4.52, -0.54], "Al134": [-0.92, 4.43, -0.19], "Sn41": [-3.15, 1.78, -2.99], "Al121": [3.39, -2.83, 2.4], "O156": [4.37, 1.15, 2.13], "Al124": [-2.69, -4.3, -0.81], "Al112": [0.91, -4.37, 2.97], "Al135": [-1.83, -4.91, 2.74]}, "top, those over 0.1 Å from the start": {"H223": [0.0, 0.0, 0.0], "O209": [0.78, 0.45, 0.39], "H222": [-1.5, -0.87, 0.39], "Al130": [-0.11, 1.97, 1.02], "Al131": [1.48, -1.39, 1.01], "O196": [-1.8, 1.87, 0.64], "O189": [0.5, -1.11, 2.45], "Al136": [-0.69, -2.88, 0.25], "Sn48": [-0.53, -1.02, -3.0], "Al114": [-3.09, -1.41, 0.95], "O174": [0.35, 3.5, 0.37], "O215": [-2.53, -2.83, 0.03], "Al104": [-3.34, 1.49, 1.24], "Al142": [-0.87, -2.07, 3.3], "O169": [-4.18, 0.05, 0.66], "Al134": [-0.92, 4.54, -0.05], "Al124": [-2.74, -4.4, -0.76], "Al135": [-1.84, -4.77, 2.72]}, "end, those over 0.1 Å from the start": {"H223": [-1.71, 0.14, -0.26], "O209": [0.94, 0.77, 0.54], "H222": [-1.67, -0.58, -0.49], "Al130": [-0.13, 2.02, 1.07], "Al131": [1.36, -0.86, 0.81], "O196": [-1.86, 1.93, 0.68], "O189": [0.46, -1.15, 2.37], "Al136": [0.26, -3.23, 0.54], "Sn48": [-0.37, -1.01, -2.97], "O203": [-0.11, 1.87, 2.96], "Al114": [-3.34, -1.44, 0.95], "O174": [0.31, 3.62, 0.6], "Al99": [0.51, 0.25, 3.45], "O215": [-2.51, -2.52, -0.07], "O216": [3.18, -1.25, 1.33], "O186": [-2.52, -1.27, 2.56], "Al104": [-3.43, 1.56, 1.23], "Al142": [-0.96, -2.08, 3.22], "Sn44": [2.31, 1.74, -2.94], "O160": [1.69, -3.76, 1.7], "O169": [-4.27, 0.09, 0.67], "O199": [-0.68, -4.43, -0.41], "Al134": [-0.96, 4.58, 0.07], "Sn41": [-3.03, 1.74, -2.96], "Al121": [3.09, -2.77, 2.26], "O156": [4.27, 1.24, 2.07], "Al124": [-2.56, -4.15, -0.62], "Al112": [0.78, -4.5, 3.06], "Al135": [-1.97, -4.74, 2.76]}}, "other_routes_in_r²SCAN": ["Its end relaxed to quite another structure.", "Its top lies 0.22 eV over the given one's.", "Its start relaxed to quite another structure."], "run_times": ["r²SCAN relaxation in our DFT code (221 atoms): 80 s on 16 vCPUs (AMD EPYC).", "r²SCAN single point with a search for lower states in our DFT code, 5 runs (221 to 222 atoms): 106 to 1,696 s each on 16 vCPUs (AMD EPYC, AMD EPYC 9755, Intel Xeon).", "sketches of the reaction's routes from a model of springs: 3 s on 2 vCPUs (AMD EPYC).", "searches for saddles and their ends with a learned potential, and not DFT (222 atoms): 139 s on one shared H100.", "r²SCAN single point in our DFT code, 4 runs (222 atoms): 70 to 216 s each on 16 vCPUs (AMD EPYC, Intel Xeon).", "r²SCAN relaxation of a reaction's end in our DFT code, 8 runs (222 atoms): 139 to 1,456 s each on 16 vCPUs (AMD EPYC, Intel Xeon).", "r²SCAN elastic band in our DFT code, 2 runs (222 atoms): 2,329 to 4,278 s each on 16 vCPUs (AMD EPYC, Intel Xeon).", "HSE06 single point with a search for lower states in our DFT code, 5 runs (221 to 222 atoms): 542 to 2,686 s each on 32 vCPUs (AMD EPYC, Intel Xeon).", "HISS single point with a search for lower states in our DFT code, 5 runs (221 to 222 atoms): 864 to 2,601 s each on 32 vCPUs (AMD EPYC).", "r²SCAN displacements of hydrogen in our DFT code, 3 runs (222 atoms): 355 to 531 s each on 16 vCPUs (AMD EPYC, Intel Xeon 6975P-C)."]}